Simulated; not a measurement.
{"series": "surface segregation, as the dopant changes (its sublattice: cation sites; crystal: InP; face: (110); cover: none)", "what_changes": "the dopant", "about": "These values are gathered from the members' own records, and the series may have further members that aren't given here. A pair of members is compared in the methods that have both. The methods disagree on it if two put it in opposite orders, each by more than any stated margin, and it's otherwise too close to tell if one is within that margin. Signs are counted likewise. A percentage is null where the mean size is within the margin. Agreement between methods doesn't show that they're right.", "quantities": [{"quantity": "the segregation energy from a deep layer to the lowest site in the outermost layer of the atoms that it replaces, with any cover left in place, in eV", "methods_and_checks": ["Plane-wave PAW DFT on slabs in the DFT code, with no zero-point terms. The structures were relaxed with r²SCAN+rVV10, and any other method is a single point on those. This sort of step missed our check against measurements. Against 6 measured segregation enthalpies on Si(001) and Ge(001), r²SCAN+rVV10 was off by 0.29 eV on average (53% of their mean size), and too low in 4. On the same structures the error was 0.30 eV (53%) in HSE06-D3(BJ), 0.26 eV (47%) in rev-vdW-DF2, 0.28 eV (51%) in RPBE. Of 9 differences over 0.3 eV between those cases, r²SCAN+rVV10 had the right sign in 8, and was off by 0.39 eV (72%) on average. The references are all one laboratory's, from growth that may not have reached equilibrium, and no compound was checked. RPBE has no dispersion term, so can put a state that dispersion binds, as it does a large adsorbed molecule, far too high. The methods' agreement is therefore also counted without it. "], "members": [{"member": "Al", "r²SCAN+rVV10": 0.28, "HSE06-D3(BJ)": 0.28, "rev-vdW-DF2": 0.33, "RPBE": 0.33, "ωB97M-V": 0.25}, {"member": "B", "r²SCAN+rVV10": -0.51, "HSE06-D3(BJ)": -0.51, "rev-vdW-DF2": -0.37, "RPBE": -0.45, "ωB97M-V": -0.47}, {"member": "Be", "note": "Its own record lists a doubt. The program warned of one of its states in HSE06-D3(BJ).", "r²SCAN+rVV10": -0.19, "HSE06-D3(BJ)": -0.4, "rev-vdW-DF2": 0.14, "RPBE": 0.07}, {"member": "Cd", "note": "The program warned of one of its states in HSE06-D3(BJ).", "r²SCAN+rVV10": -0.34, "HSE06-D3(BJ)": -0.57, "rev-vdW-DF2": -0.14, "RPBE": -0.18}, {"member": "Ga", "r²SCAN+rVV10": 0.03, "HSE06-D3(BJ)": 0.02, "rev-vdW-DF2": 0.06, "RPBE": 0.04, "ωB97M-V": -0.01}, {"member": "Ge", "note": "Its own record lists a doubt.", "r²SCAN+rVV10": -0.72, "HSE06-D3(BJ)": -0.8, "rev-vdW-DF2": -0.48, "RPBE": -0.52}, {"member": "Mg", "note": "The program warned of one of its states in HSE06-D3(BJ).", "r²SCAN+rVV10": -0.13, "HSE06-D3(BJ)": -0.37, "rev-vdW-DF2": 0.12, "RPBE": 0.15}, {"member": "Si", "note": "Its own record lists a doubt. On a finer k-mesh, r²SCAN+rVV10 gives -0.63 eV. The program warned of one of its states in HSE06-D3(BJ).", "r²SCAN+rVV10": -0.83, "HSE06-D3(BJ)": -0.94, "rev-vdW-DF2": -0.47, "RPBE": -0.58}, {"member": "Zn", "note": "Its own record lists a doubt. The program warned of one of its states in HSE06-D3(BJ).", "r²SCAN+rVV10": -0.23, "HSE06-D3(BJ)": -0.47, "rev-vdW-DF2": -0.01, "RPBE": -0.06}], "agreement": {"margin": 0.03, "all methods but RPBE": {"on_each_member's_sign": {"agree": 5, "disagree": 2, "too_close_to_tell": 2}, "on_each_pair's_order": {"agree": 31, "disagree": 3, "too_close_to_tell": 2}}, "all methods": {"on_each_member's_sign": {"agree": 5, "disagree": 2, "too_close_to_tell": 2}, "on_each_pair's_order": {"agree": 31, "disagree": 3, "too_close_to_tell": 2}}, "HSE06-D3(BJ) against r²SCAN+rVV10": {"on_each_member's_sign": {"agree": 8, "disagree": 0, "too_close_to_tell": 1}, "on_each_pair's_order": {"agree": 34, "disagree": 1, "too_close_to_tell": 1}, "mean_difference": -0.124, "mean_absolute_difference_as_percent_of_the_mean_size": 34.4, "mean_absolute_difference_in_changes_between_members_as_percent_of_their_mean_size": 29.6}, "rev-vdW-DF2 against r²SCAN+rVV10": {"on_each_member's_sign": {"agree": 5, "disagree": 2, "too_close_to_tell": 2}, "on_each_pair's_order": {"agree": 32, "disagree": 2, "too_close_to_tell": 2}, "mean_difference": 0.202, "mean_absolute_difference_as_percent_of_the_mean_size": 55.8, "mean_absolute_difference_in_changes_between_members_as_percent_of_their_mean_size": 31.8}, "ωB97M-V against r²SCAN+rVV10": {"on_each_member's_sign": {"agree": 2, "disagree": 0, "too_close_to_tell": 1}, "on_each_pair's_order": {"agree": 3, "disagree": 0}, "mean_difference": -0.01, "mean_absolute_difference_as_percent_of_the_mean_size": 13.4, "mean_absolute_difference_in_changes_between_members_as_percent_of_their_mean_size": 10.1}, "RPBE against r²SCAN+rVV10": {"on_each_member's_sign": {"agree": 6, "disagree": 2, "too_close_to_tell": 1}, "on_each_pair's_order": {"agree": 34, "disagree": 1, "too_close_to_tell": 1}, "mean_difference": 0.16, "mean_absolute_difference_as_percent_of_the_mean_size": 44.2, "mean_absolute_difference_in_changes_between_members_as_percent_of_their_mean_size": 28.0}}}, {"quantity": "the segregation energy from a deep layer to the lowest site in the second outermost layer of the atoms that it replaces, with any cover left in place, in eV", "methods_and_checks": ["Plane-wave PAW DFT on slabs in the DFT code, with no zero-point terms. The structures were relaxed with r²SCAN+rVV10, and any other method is a single point on those. This sort of step missed our check against measurements. Against 6 measured segregation enthalpies on Si(001) and Ge(001), r²SCAN+rVV10 was off by 0.29 eV on average (53% of their mean size), and too low in 4. On the same structures the error was 0.30 eV (53%) in HSE06-D3(BJ), 0.26 eV (47%) in rev-vdW-DF2, 0.28 eV (51%) in RPBE. Of 9 differences over 0.3 eV between those cases, r²SCAN+rVV10 had the right sign in 8, and was off by 0.39 eV (72%) on average. The references are all one laboratory's, from growth that may not have reached equilibrium, and no compound was checked. RPBE has no dispersion term, so can put a state that dispersion binds, as it does a large adsorbed molecule, far too high. The methods' agreement is therefore also counted without it. "], "members": [{"member": "Al", "r²SCAN+rVV10": -0.03, "HSE06-D3(BJ)": -0.06, "rev-vdW-DF2": 0.0, "RPBE": -0.01, "ωB97M-V": -0.04}, {"member": "B", "r²SCAN+rVV10": -0.31, "HSE06-D3(BJ)": -0.36, "rev-vdW-DF2": -0.29, "RPBE": -0.3, "ωB97M-V": -0.32}, {"member": "Be", "note": "Its own record lists a doubt. The program warned of one of its states in HSE06-D3(BJ).", "r²SCAN+rVV10": -0.13, "HSE06-D3(BJ)": -0.41, "rev-vdW-DF2": 0.08, "RPBE": 0.06}, {"member": "Cd", "note": "The program warned of one of its states in HSE06-D3(BJ).", "r²SCAN+rVV10": -0.01, "HSE06-D3(BJ)": -0.04, "rev-vdW-DF2": 0.01, "RPBE": 0.01}, {"member": "Ga", "r²SCAN+rVV10": -0.02, "HSE06-D3(BJ)": -0.03, "rev-vdW-DF2": 0.0, "RPBE": 0.0, "ωB97M-V": -0.02}, {"member": "Ge", "note": "Its own record lists a doubt.", "r²SCAN+rVV10": -0.28, "HSE06-D3(BJ)": -0.3, "rev-vdW-DF2": -0.16, "RPBE": -0.17}, {"member": "Mg", "note": "The program warned of one of its states in HSE06-D3(BJ).", "r²SCAN+rVV10": 0.02, "HSE06-D3(BJ)": 0.0, "rev-vdW-DF2": 0.06, "RPBE": 0.06}, {"member": "Si", "note": "Its own record lists a doubt. On a finer k-mesh, r²SCAN+rVV10 gives -0.5 eV. The program warned of one of its states in HSE06-D3(BJ).", "r²SCAN+rVV10": -0.7, "HSE06-D3(BJ)": -0.75, "rev-vdW-DF2": -0.48, "RPBE": -0.55}, {"member": "Zn", "note": "Its own record lists a doubt. The program warned of one of its states in HSE06-D3(BJ).", "r²SCAN+rVV10": -0.01, "HSE06-D3(BJ)": -0.25, "rev-vdW-DF2": 0.18, "RPBE": 0.18}], "agreement": {"margin": 0.03, "all methods but RPBE": {"on_each_member's_sign": {"agree": 3, "disagree": 2, "too_close_to_tell": 4}, "on_each_pair's_order": {"agree": 20, "disagree": 9, "too_close_to_tell": 7}}, "all methods": {"on_each_member's_sign": {"agree": 3, "disagree": 2, "too_close_to_tell": 4}, "on_each_pair's_order": {"agree": 20, "disagree": 9, "too_close_to_tell": 7}}, "HSE06-D3(BJ) against r²SCAN+rVV10": {"on_each_member's_sign": {"agree": 4, "disagree": 0, "too_close_to_tell": 5}, "on_each_pair's_order": {"agree": 24, "disagree": 2, "too_close_to_tell": 10}, "mean_difference": -0.0811, "mean_absolute_difference_as_percent_of_the_mean_size": 48.3, "mean_absolute_difference_in_changes_between_members_as_percent_of_their_mean_size": 41.1}, "rev-vdW-DF2 against r²SCAN+rVV10": {"on_each_member's_sign": {"agree": 3, "disagree": 1, "too_close_to_tell": 5}, "on_each_pair's_order": {"agree": 23, "disagree": 3, "too_close_to_tell": 10}, "mean_difference": 0.0967, "mean_absolute_difference_as_percent_of_the_mean_size": 57.6, "mean_absolute_difference_in_changes_between_members_as_percent_of_their_mean_size": 40.6}, "ωB97M-V against r²SCAN+rVV10": {"on_each_member's_sign": {"agree": 1, "disagree": 0, "too_close_to_tell": 2}, "on_each_pair's_order": {"agree": 2, "disagree": 0, "too_close_to_tell": 1}, "mean_difference": -0.00667, "mean_absolute_difference_as_percent_of_the_mean_size": 5.6, "mean_absolute_difference_in_changes_between_members_as_percent_of_their_mean_size": 3.4}, "RPBE against r²SCAN+rVV10": {"on_each_member's_sign": {"agree": 3, "disagree": 1, "too_close_to_tell": 5}, "on_each_pair's_order": {"agree": 23, "disagree": 3, "too_close_to_tell": 10}, "mean_difference": 0.0833, "mean_absolute_difference_as_percent_of_the_mean_size": 49.7, "mean_absolute_difference_in_changes_between_members_as_percent_of_their_mean_size": 35.7}}}]}